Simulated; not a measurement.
{"formula": "Ca2MgAu9Zn2", "space_group": "C222", "property": "optical response and colour of a metal", "method": {"name": "r²SCAN", "program": "dft", "known_error": "In our tests on 21 metals, its reflectance near 633 nm missed the measured one by 4 percentage points in the median, but by 19 to 28 in copper, TiN and AuAl₂, and in an earlier test by 38 in VN."}, "notes": ["The spectrum is that of independent particles, without local fields or spin–orbit coupling. The free electrons' damping isn't calculated, but taken as 0.1 eV. The transitions between bands are smeared by 0.1 eV, and their lifetimes, which would smooth peaks and dips, are left out.", "A reflectance is a flat surface's at normal incidence, and the colour is that of its mirror reflection in daylight. They and ε are means over polarisations. The film is free-standing and has that mean ε, and the sunlight is AM1.5G. The sphere is far smaller than the wavelength, and a value for a range is a mean over photon energy.", "r²SCAN puts the filled d bands of Au too high, so any transitions from them begin too low, in a true metal by some tenths of an eV.", "The lowest plasmon is taken as the first energy at which ε₁ rises through zero with an ε₂ under 2, or under 5 if that zero is sharp."], "structure": {"cell": {"a": 5.348, "b": 9.933, "c": 9.945}, "sites": [["Ca", "4k", 0.25, 0.25, 0.2551], ["Mg", "2a", 0, 0, 0], ["Au", "2c", 0.5, 0, 0.5], ["Au", "4k", 0.25, 0.25, 0.5562], ["Au", "4k", 0.25, 0.25, 0.9545], ["Au", "8l", 0.2485, 0.0502, 0.7564], ["Zn", "2b", 0, 0.5, 0], ["Zn", "2d", 0, 0, 0.5]], "relaxed_in": "r²SCAN", "starting_structure": "a calculated one, made by putting other elements into a structure from the Materials Project or the Crystallography Open Database and relaxing it with the learned potential PET-OMat"}, "values": {"unscreened_plasma_energy_of_free_electrons_eV": 4.99, "least_unscreened_plasma_energy_over_polarisations_eV": 4.85, "polarisation_of_plasmon_and_onset": "none, as they are those of the mean ε", "lowest_plasmon_eV": null, "interband_onset_eV": null, "reflectance_percent": {"450 nm": 63, "550 nm": 71, "633 nm": 70, "650 nm": 69}, "permittivity_at_633_nm": {"ε1": -14, "ε2": 20}, "interband_ε2": {"0.5 eV": 63, "0.75 eV": 40, "1 eV": 37, "1.25 eV": 31, "1.5 eV": 29, "2 eV": 19, "3 eV": 6.5, "5 eV": 5.1}, "plasmonic_quality_−ε1/ε2_at_633_nm": 0.71, "colour_CIELAB": {"L*": 87, "a*": -3, "b*": 6, "C*": 7}, "sunlight_absorbed_by_an_opaque_piece_percent": 31, "daylight_through_a_10_nm_film_percent": 25, "width_of_hyperbolic_range_eV": 0.0, "absorption_of_a_small_sphere_in_water_um2_per_um3": {"400 to 700 nm": 22, "700 to 1350 nm": 4.2}, "mean_interband_ε2_from_800_to_2500_nm": 37}, "ground_state": {"method": "r²SCAN", "program": "dft", "energy_above_hull_meV_per_atom": 5, "magnetic_order": "none"}, "notes_on_the_results": {"notes": ["The free electrons' plasma energy is 4.99 eV (5.2 along a, 4.9 along b and 4.8 along c). The mean ε₁ first rises through zero at 7.90 eV, but with an ε₂ of 2.5 that is too damped to count as a plasmon. With such a loss a zero counts only if its width is under a fifth of its energy, and this one's width is more than that energy. The mean ε has no plasmon up to 22 eV.", "The mean ε₂ of the transitions between bands is already over 1 at 0.3 eV, the lowest energy that is looked at, so no onset is given.", "At 633 nm, depending on the polarisation, it reflects 66% along a, 71% along b and 72% along c, a contrast of 7 points by the unrounded values.", "The absorption of a small sphere of it in water has no strong, clear peak between 0.5 and 5 eV, but rises to 94 μm² per μm³ by 5 eV. The sphere's plasmon needs ε₁ near −3.5 and a small ε₂.", "From 7.63 eV to 8 eV, the highest that is looked at, ε₁ is negative for one polarisation and positive for another. But to count as hyperbolic it has to be larger in size than ε₂ in both, and no such range is 0.05 eV wide. Within that stretch it comes nearest at 7.84 eV, where ε is 0.16 + 2.5i along a, −0.12 + 2.5i along b and −0.16 + 2.5i along c."]}, "run_times": {"this_property": ["r²SCAN single point with independent-particle optics (14 atoms, 256 k-points, 201 bands, k·p interpolation between the k-points): 9.1 min on 4 vCPUs (Intel Xeon)."]}}